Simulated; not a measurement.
{"formula": "LaAl2", "space_group": "Fd-3m", "property": "the thermal expansion, the Grüneisen parameter, and the volume and bulk modulus when warm", "method": {"name": "quasi-harmonic phonons, starting from the crystal as relaxed in r²SCAN", "program": "The DFT code; the learned potential PET-MAD; the learned potential PET-OMat", "settings": {"functional": "r2SCAN", "axes": false}, "run_in": "r²SCAN", "by_quantity": ["bulk modulus: r²SCAN, Reuss's bound at 300 K", "Grüneisen parameter, linear thermal expansion: r²SCAN, quasi-harmonic to first order, at 300 K", "heat capacity: r²SCAN, quasi-harmonic to first order, at constant pressure, with the electrons' part, if any, at 300 K", "mean linear thermal expansion: r²SCAN, quasi-harmonic to first order"], "in_general": "Phonons at a few wavevectors are calculated with the crystal pulled and pushed, after relaxing it in the chosen functional. Grüneisen's relation gives the expansion, at the volume of 0 K. Further anharmonicity and magnetic disorder are left out. For 50 simple crystals at 300 K, PBEsol and r²SCAN were typically 5–10% off measurement, and one time in ten a quarter off (Adachi, 2009; Corruccini and Gniewek, 1961; others). The DFT code gives the forces and stresses. Our own scripts take the compliance and the phonons by finite differences, and sum over the modes. Learned potentials, on structures that they relaxed, usually guide the choice of wavevectors and swelling.", "caveats": ["Learned potentials only chose its wavevectors and screened its stability.", "This first-order formula was chosen here over the full quasi-harmonic one because it matched measured expansions better, and this crystal may have been among those compared."]}, "notes": ["In DFT the crystal is stable at the wavevectors that were calculated, near the volume that zero-point motion gives it, and hasn't been tested elsewhere. The electrons are smeared by 0.25 eV, which can hide an instability that comes from states near the Fermi level. The crystal is stable throughout the zone in the learned potentials PET-MAD and PET-OMat, on structures that the potentials relaxed and DFT didn't. Left out are defects, melting and other changes of phase, and any anharmonicity beyond the modes' shift with strain."], "values": {"mean_linear_thermal_expansion_at_300_K_by_r²SCAN_in_10⁻⁶/K": 11.6, "mean_linear_thermal_expansion_from_300_to_1000_K_by_r²SCAN_in_10⁻⁶/K": 12.3, "mean_Grüneisen_parameter_at_300_K_by_r²SCAN": 1.37, "thermal_pressure_coefficient_at_300_K_by_r²SCAN_in_MPa/K": 2.4, "Reuss_bulk_modulus_at_300_K_by_r²SCAN_in_GPa": "67.4 (and 70.0 at 0 K without vibrations)", "heat_capacity_at_constant_pressure_at_300_K_by_r²SCAN_in_J/(K·mol_of_atoms)": 24.1, "volume_at_300_K_with_vibrations_by_r²SCAN_in_Å³_per_atom": "22.69 (and 22.42 without them)", "mean_linear_thermal_expansion_at_300_K_in_the_full_quasi-harmonic_approximation_by_r²SCAN_in_10⁻⁶/K": 12.2, "share_of_the_positive_part_of_the_expansion_at_300_K_that_modes_with_a_negative_Grüneisen_parameter_cancel_by_r²SCAN_in_%": 0}, "structure": {"origin_choice": 2, "cell": {"a": 8.134}, "sites": [["La", "8a", 0.125, 0.125, 0.125], ["Al", "16d", 0.5, 0.5, 0.5]], "relaxed_in": "r²SCAN", "starting_structure": "a calculated one from the Materials Project"}, "notes_on_the_results": {"notes": ["Thermal expansion, quasi-harmonic to first order, in the DFT code with r²SCAN. The phonons are frozen waves at 2 special wavevectors, in supercells of up to 12 atoms, with the crystal pulled and pushed by up to 0.8%. The wavevectors were chosen by the learned potentials PET-MAD and PET-OMat, which give 25.1 and 13.1 × 10⁻⁶/K for the mean coefficient, on structures that the potentials relaxed and DFT didn't. In our tests such a set typically missed a denser one's mean coefficient by 1%, and one time in ten by 4%.", "At 300 K the mean linear coefficient is 11.6 × 10⁻⁶/K. The mean coefficient is 6.8 at 100 K, 10.5 at 200 K, 12.0 at 400 K, 12.2 at 500 K, 12.5 at 700 K, 12.6 at 1000 K and 12.8 at 1300 K, and averages 12.3 from 300 to 1000 K. The modes and the stiffness are kept as at 0 K, so a real crystal's coefficient usually rises further when hot.", "At 300 K the coefficient is the mean Grüneisen parameter, 1.37, times the heat capacity, 1.75 J/(K cm³), over three times the bulk modulus, 68.9 GPa by Reuss's bound, all at the volume that zero-point motion gives at 0 K. The first two multiply to the thermal pressure coefficient, by which the pressure rises at fixed volume: 2.40 MPa/K. The full quasi-harmonic approximation, which lets the crystal soften as it swells and here, as a simplification, takes each frequency as a straight line in the strain, gives 12.2 × 10⁻⁶/K, which is no surer.", "The lowest third of the modes, at 92 cm⁻¹ on average and with 94% of their kinetic energy on La, have a Grüneisen parameter of 0.91, and add 2.6 × 10⁻⁶/K to the mean coefficient. For the middle third (200 cm⁻¹, 95% on Al) those are 1.57 and 4.3, and for the highest (240 cm⁻¹, 99% on Al) 1.72 and 4.6. In our test, a finer set of wavevectors typically moved such a parameter by under 0.1, but by up to 0.4, and a frequency by up to 6%. The electrons add 0.1 × 10⁻⁶/K to the mean coefficient. No mode at these wavevectors has a negative Grüneisen parameter.", "Zero-point motion changes the static crystal's volume by +0.52%, and warming to 300 K by a further +0.69%, which makes 22.69 Å³ per atom. That takes the bulk modulus from the static crystal's 70.0 GPa to 67.4. The heat capacity at 300 K is 23.7 J/(K·mol of atoms) at constant volume, and 24.1 at constant pressure. Of each, 0.4 is the electrons'.", "The calculated modes' frequencies follow, in cm⁻¹ at the volume of 0 K, with each one's Grüneisen parameter under an even pressure in brackets. At L, which stands for 50.0% of the zone: 2 × 84 (1.43), 2 × 90 (0.23), 98 (1.02), 106 (1.17), 2 × 165 (1.46), 207 (1.22), 2 × 215 (1.70), 2 × 216 (1.57), 218 (1.72), 2 × 238 (1.79), 239 (1.70), 297 (1.96). At X, which stands for 50.0% of the zone: 2 × 88 (1.75), 2 × 90 (0.06), 2 × 97 (0.88), 2 × 174 (1.39), 2 × 217 (1.81), 2 × 218 (1.72), 2 × 219 (1.49), 2 × 226 (1.55), 2 × 270 (1.97)."], "on_the_method": {"caveats": ["The wavevectors were chosen by the learned potentials PET-MAD and PET-OMat, which give 25.1 and 13.1 × 10⁻⁶/K for the mean coefficient, on structures that the potentials relaxed and DFT didn't. In our tests such a set typically missed a denser one's mean coefficient by 1%, and one time in ten by 4%.", "For the middle third (200 cm⁻¹, 95% on Al) those are 1.57 and 4.3, and for the highest (240 cm⁻¹, 99% on Al) 1.72 and 4.6. In our test, a finer set of wavevectors typically moved such a parameter by under 0.1, but by up to 0.4, and a frequency by up to 6%."]}}, "run_times": {"this_calculation": ["The learned potential PET-MAD, relaxation, and quasi-harmonic phonons in supercells (6-atom unit cell): 50 s on 4 vCPUs (AMD EPYC).", "The learned potential PET-OMat, relaxation, and quasi-harmonic phonons in supercells (6-atom unit cell): 36 s on 4 vCPUs (AMD EPYC).", "r²SCAN single point, 8 runs: from 6 s (6 atoms, 9×9×9 k-mesh) to 55 s (12 atoms, 96 k-points) on 4 vCPUs (Intel Xeon), summing to 2.5 min.", "r²SCAN single point, 8 runs (12 atoms): from 10 s (96 k-points) to 27 s (108 k-points) on 16 vCPUs, summing to 2.2 min.", "Together these used 51 vCPU-minutes."]}}